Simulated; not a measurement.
{"formula": "Hf2Mn", "space_group": "Cmcm", "property": "relaxed structure and formation energy", "method": {"name": "r²SCAN", "program": "dft", "known_error": "On magnetic metals in our tests, it missed measured formation enthalpies by 0.08 eV per atom and volumes by 2% on average. Its competing phases and elements may have used any of our builds. Put on one zero, their energies agreed within 0.13 meV per atom in nine of ten, but about one magnetic run in fifty ended in another state."}, "notes": ["A learned potential took the relaxation's first steps, and DFT finished it. No distortion of lower symmetry was looked for, except any that an order of spins or orbitals brings, so the crystal may be unstable against one.", "The values with spin–orbit coupling rest on a further run, with no atom moved and the spins started along c. All the others leave it out.", "The hull is built from a list of measured and predicted phases of these elements, in the same method. Most of those were relaxed by a learned potential and then loosely by DFT, which in a few left the potential's cell as it was.", "In our tests the cohesive energies of 22 transition metals missed by 0.4 eV per atom on average, and a compound carries its elements' errors in proportion.", "The states at the Fermi level are averaged over about 0.1 eV.", "A label such as Hf1 counts that element's sites, in the structure's order.", "The formation energy is relative to hcp Hf and antiferromagnetic δ-Mn (lower in r²SCAN than its usual form).", "r²SCAN can give a metal moments that are too large, or that the real one lacks, and can choose the wrong order.", "r²SCAN's large moments on Mn made several metals' volumes over 5% too large in our tests."], "caution": "Some of these results are doubtful; see the notes after them.", "values": {"formation_energy_eV_per_atom": -0.003, "energy_above_hull_meV_per_atom": 92, "cohesive_energy_eV_per_atom": 5.32, "band_gap_eV": 0.0, "states_at_fermi_level_per_eV_per_atom": 0.61, "unenhanced_sommerfeld_coefficient_mJ_per_K2_per_mol_of_atoms": 1.43, "density_g_per_cm3": 11.56, "volume_Å3_per_atom": 19.72, "magnetic_order": "ferromagnetic", "kind_of_order_is_decided_in_this_method": false, "net_moment_μB_per_formula_unit": 3.28, "formation_energy_with_spin_orbit_eV_per_atom": -0.006, "band_gap_with_spin_orbit_eV": 0.0, "states_at_fermi_level_with_spin_orbit_per_eV_per_atom": 0.61, "dimensions_of_bonding": 3, "is_polar": false, "nearest_neighbours_Å": {"Hf–Mn": 2.86, "Hf–Hf": 3.02}, "neighbours": {"Hf1": "6 Mn (2 at 2.86 and 4 at 2.95 Å) and 6 Hf (2 at 3.08, 2 at 3.12 and 2 at 3.26 Å) [anticuboctahedron]", "Hf2": "10 Hf at 3.02 to 3.26 Å and 2 Mn at 3.05 Å [anticuboctahedron]", "Mn": "8 Hf (2 at 2.86, 4 at 2.95 and 2 at 3.05 Å) and 4 Mn (2 at 2.94 and 2 at 3.12 Å) [anticuboctahedron]"}, "lowest_mixture_of_other_formulas": [{"formula": "HfMn2", "space_group": "P6_3/mmc", "share_of_atoms": 0.5, "formation_energy_eV_per_atom": -0.192, "structure_is_from": "the Materials Project"}, {"formula": "Hf", "share_of_atoms": 0.5}], "energy_above_that_mixture_meV_per_atom": 92}, "structure": {"cell": {"a": 3.12, "b": 15.783, "c": 4.805}, "sites": [["Hf", "4c", 0, 0.0983, 0.25], ["Hf", "4c", 0, 0.7799, 0.25], ["Mn", "4c", 0, 0.4463, 0.25]], "relaxed_in": "r²SCAN", "before_relaxation": {"source": "a guess, made by putting other elements into a known structure and scaling its cell", "space_group": "Cmcm", "cell": {"a": 3.239, "b": 14.046, "c": 4.679}, "sites": [["Hf", "4c", 0, 0.0763, 0.25], ["Hf", "4c", 0, 0.7735, 0.25], ["Mn", "4c", 0, 0.4203, 0.25]]}}, "notes_on_the_results": {"notes": ["The crystal's relaxation moved far from the starting structure.", "Another structure of this formula, one from the Materials Project in space group Fd-3m, lies 55 meV per atom below the crystal. That structure has a formation energy of −0.058 eV per atom and 19.2 Å³ per atom, and is listed with 24 atoms in its primitive cell. On its own mesh of k-points, that structure's gap is zero in r²SCAN. The Materials Project or the COD lists a sample in that space group.", "The magnetic order is undecided, since the lowest states are too close to rank with confidence."]}, "run_times": {"relaxation_and_ground_state": ["The learned potential PET-OMat, first guess at the structure, which DFT may not use (6 atoms): 8 s on 4 vCPUs (Intel Xeon).", "r²SCAN single point, 12 runs: from 11 s (6 atoms, 288 k-points, light settings) to 72 s (12 atoms, 144 k-points, spin-polarised, light settings) on 4 vCPUs (Intel Xeon), summing to 7.8 min.", "r²SCAN single point, 10 runs (spin-polarised): from 21 s (6 atoms, 800 k-points) to 1.7 min (24 atoms, 96 k-points, light settings) on 16 vCPUs (Intel Xeon), summing to 6.1 min.", "r²SCAN relaxation, 11 runs: from 11 s (6 atoms, 972 k-points, 4 steps) to 81 s (12 atoms, 486 k-points, spin-polarised, 5 steps) on 16 vCPUs, summing to 7.0 min.", "r²SCAN relaxation (6 atoms, 360 k-points, 4 steps): 28 s on 4 vCPUs (Intel Xeon).", "r²SCAN single point, 5 runs (spin-polarised, light settings): from 31 s to 7.5 min (both of those: 6 atoms, 288 k-points) on 4 vCPUs (Intel Xeon), summing to 16 min.", "r²SCAN single point, 8 runs (12 atoms, 144 k-points, spin-polarised, light settings): 49 s to 10 min each on 16 vCPUs, summing to 25 min.", "r²SCAN single point with band energies (6 atoms, 800 k-points, bands at 319 k-points, spin-polarised): 37 s on 16 vCPUs (Intel Xeon).", "r²SCAN single point with density of states (6 atoms, 162 k-points, 1,296-point k-mesh for the density of states, spin-polarised): 22 s on 16 vCPUs (Intel Xeon).", "r²SCAN+SOC single point with density of states (6 atoms, 162 k-points, 1,296-point k-mesh for the density of states): 34 s on 16 vCPUs (Intel Xeon).", "Together these used 12 vCPU-hours."]}}